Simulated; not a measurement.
{"formula": "ScRhSb", "space_group": "F-43m", "property": "optical response and colour of a metal", "method": {"name": "r²SCAN", "program": "dft", "known_error": "In our tests on 21 metals, its reflectance near 633 nm missed the measured one by 4 percentage points in the median, but by 19 to 28 in copper, TiN and AuAl₂, and in an earlier test by 38 in VN."}, "notes": ["The spectrum is that of independent particles, without local fields or spin–orbit coupling. The free electrons' damping isn't calculated, but taken as 0.1 eV. The transitions between bands are smeared by 0.1 eV, and their lifetimes, which would smooth peaks and dips, are left out.", "A reflectance is a flat surface's at normal incidence, and the colour is that of its mirror reflection in daylight. They and ε are means over polarisations. The film is free-standing and has that mean ε, and the sunlight is AM1.5G. The sphere is far smaller than the wavelength, and a value for a range is a mean over photon energy.", "The lowest plasmon is taken as the first energy at which ε₁ rises through zero with an ε₂ under 2, or under 5 if that zero is sharp. The strongest peak of energy loss can lie far higher."], "structure": {"cell": {"a": 6.285}, "sites": [["Sc", "4a", 0, 0, 0], ["Rh", "4c", 0.25, 0.25, 0.25], ["Sb", "4b", 0.5, 0.5, 0.5]], "relaxed_in": "r²SCAN", "starting_structure": "a calculated one, made by putting other elements into a structure from the Materials Project or the Crystallography Open Database and relaxing it with the learned potential PET-OMat"}, "values": {"unscreened_plasma_energy_of_free_electrons_eV": 4.38, "lowest_plasmon_eV": 1.33, "interband_onset_eV": null, "width_of_clear_window_above_plasmon_eV": 0.2, "reflectance_percent": {"450 nm": 48, "550 nm": 38, "633 nm": 32, "650 nm": 30}, "permittivity_at_633_nm": {"ε1": 13, "ε2": 2.0}, "interband_ε2": {"0.5 eV": 15, "0.75 eV": 3.9, "1 eV": 1.7, "1.25 eV": 0.91, "1.5 eV": 0.97, "2 eV": 2.6, "3 eV": 13, "5 eV": 12}, "colour_CIELAB": {"L*": 68, "a*": 0, "b*": -9, "C*": 9}, "sunlight_absorbed_by_an_opaque_piece_percent": 56, "daylight_through_a_10_nm_film_percent": 40, "absorption_of_a_small_sphere_in_water_um2_per_um3": {"400 to 700 nm": 7.3, "700 to 1350 nm": 14}, "mean_interband_ε2_from_800_to_2500_nm": 3.0}, "ground_state": {"method": "r²SCAN", "program": "dft", "energy_above_hull_meV_per_atom": 0, "magnetic_order": "none"}, "notes_on_the_results": {"notes": ["With the transitions between bands, the lowest plasmon lies at 1.33 eV, where the mean ε₁ rises through zero and ε₂, with the free electrons' part, is 1.7.", "Up to 8 eV, the mean ε₂ of the transitions between bands has local peaks of 19 at 2.8 eV and 16 at 4.4 eV. It is already over 1 at 0.3 eV, the lowest energy that is looked at, so no onset is given. But it falls under 1 higher up. Counting only energies below 5 eV, it stays there longest from 1.18 eV, and that stretch ends at 1.53 eV. It stays under 1 from the plasmon up to 1.53 eV, which is a clear window of 0.20 eV.", "Between 0.5 and 5 eV, a small sphere of it in water absorbs with its most prominent peak at 1.20 eV, where its cross-section for each volume is 62 μm² per μm³ and ε is −3.5 + 2.1i. The sphere's plasmon needs ε₁ near −3.5 and a small ε₂."]}, "run_times": {"this_property": ["r²SCAN single point with independent-particle optics (3 atoms, 1,024 k-points, 29 empty bands, k·p interpolation between the k-points): 55 s on 4 vCPUs (AMD EPYC)."]}}